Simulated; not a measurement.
{"formula": "Li2TlPSe4", "space_group": "I-42m", "property": "refractive index and optical absorption", "method": {"name": "r²SCAN+rVV10 by independent particles, moved to HSE06's gap, without excitons, local fields, phonons or spin–orbit coupling", "program": "dft", "known_error": "In our tests on 54 crystals with direct gaps over 1.2 eV, it missed the refractive index measured below the gap by 3% on average, while Abbe numbers were about a quarter too high, and absorption near the edge was often only half the measured."}, "notes": ["If p, d or f levels of Tl form a band edge, spin–orbit coupling mixes them, which can brighten a weak or forbidden transition, though not one that parity forbids.", "The onsets share the error of HSE06's gap. In our tests on 150 semiconductors to which it gave 1 to 4 eV, HSE06 missed the measured gap by 0.3 eV on average, and was up to about 1 eV too narrow in ionic ones.", "Coordinates of k are in the reciprocal axes of the conventional cell.", "The remaining notes are on the crystal's structure and ground state.", "The gap in r²SCAN+rVV10 is typically 20 to 30% too narrow, by our tests."], "caution": "Some of these results are doubtful; see the notes after them.", "values": {"refractive_index_at_long_wavelengths": 2.55, "electronic_permittivity": 6.51, "refractive_index_at_589_nm": 2.82, "refractive_index_at_589_nm_by_polarisation": {"across c": 2.83, "along c": 2.78}, "birefringence_at_long_wavelengths": 0.054, "birefringence_at_589_nm": 0.045, "abbe_number": null, "onset_of_direct_absorption_at_1_per_μm_eV": 2.31, "onset_above_band_gap_eV": 0.27, "onset_of_direct_absorption_at_10_per_μm_eV": 3.25, "direct_absorption_at_589_nm_per_μm": 0, "efficiency_of_an_ideal_solar_cell_0.5_μm_thick_by_direct_absorption_percent": 13.7}, "structure": {"cell": {"a": 6.859, "c": 8.232}, "sites": [["Li", "4d", 0, 0.5, 0.25], ["Tl", "2a", 0, 0, 0], ["P", "2b", 0, 0, 0.5], ["Se", "8i", 0.1898, 0.1898, 0.3504]], "relaxed_in": "r²SCAN+rVV10", "starting_structure": "a calculated one from the Alexandria database"}, "ground_state": {"method": "r²SCAN+rVV10", "program": "dft", "energy_above_hull_meV_per_atom": 6, "magnetic_order": "none"}, "notes_on_the_results": {"notes": ["Every transition is moved up by 0.48 eV, which makes the least direct gap 2.28 eV, as in HSE06. The band gap in HSE06 is 2.04 eV, and without phonons nothing is absorbed between the two.", "The transition across r²SCAN+rVV10's least direct gap, at a point near k = (0.81, 0, 0.05), is weak: its Kane energy 2|p|²/m is 0.09 eV, as a mean over polarisations (0.12 across c and 0.04 along c). The first transition at that point whose mean Kane energy is 1 eV or more lies 1.23 eV higher.", "The polarisations' onsets lie close together: their spread, from where one reaches 1 per μm to where all do, is 0.02 eV.", "Up to 9 eV, the mean ε₂, smoothed by 0.1 eV, has peaks of 1.6 at 2.7 eV and 10 at 4.5 eV.", "The mean index rises by 0.2948 from 656 to 486 nm, for an Abbe number of 6.2, which doesn't count, since the crystal absorbs at or near those wavelengths.", "Sunlight (AM1.5G) offers 13.7 mA/cm² above the band gap of 2.04 eV, of which a film 500 nm thick on a mirror, with no reflection at its front, absorbs 8.6 by direct transitions. With only the radiative loss of a perfect absorber with that gap, a film's efficiency would be 13.7%.", "Spin–orbit coupling, which is left out, narrows the least direct gap by 0.09 eV, and may move the onsets by as much."]}, "run_times": {"this_property": ["HSE06 single point with band energies (8 atoms, 75 k-points, bands at 5 k-points): 13 s on 16 vCPUs (AMD EPYC).", "r²SCAN+rVV10 single point with independent-particle optics (8 atoms, 5×5×5 k-mesh, 81 bands, k·p interpolation between the k-points): 69 s on 4 vCPUs (Intel Xeon).", "r²SCAN+rVV10 single point with independent-particle optics (8 atoms, 5×5×5 k-mesh, 1 k-point for the optics, 15 empty bands): 34 s on 4 vCPUs (Intel Xeon).", "Together these used 10 vCPU-minutes."]}}